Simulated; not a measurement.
{"formula": "Ca3NiPd", "space_group": "P2_1/m", "property": "Bader charges", "method": {"name": "r²SCAN, with Bader's analysis of the density", "program": "our DFT code", "known_error": "In our tests on over 100 crystals, our DFT code's and VASP's mean charges of an element differed by 0.01 e in the median, and by about 0.3 e at most, in perchlorates, where our DFT code's match a calculation with all the electrons."}, "notes": ["Sites are numbered by element in the order of the structure's list, and are given only where an element's atoms differ by 0.05 e or more.", "A Bader charge is not an oxidation state: in a salt it's usually smaller, and in an alloy it also counts how the atoms share the space.", "Our own script averages the atoms' charges, and gives any maximum of the density on a bond between two like atoms of a non-metal or metalloid to those atoms.", "Electrons between the atoms, as in an electride, count as an atom's unless the density has a maximum there."], "structure": {"cell": {"a": 7.935, "b": 4.168, "c": 8.19, "beta": 112.93}, "sites": [["Ca", "2e", 0.0883, 0.25, 0.2263], ["Ca", "2e", 0.3078, 0.25, 0.9157], ["Ca", "2e", 0.6399, 0.25, 0.4124], ["Ni", "2e", 0.0358, 0.25, 0.5518], ["Pd", "2e", 0.647, 0.25, 0.8124]], "relaxed_in": "r²SCAN", "starting_structure": "a calculated one from the Alexandria database"}, "values": {"mean_charges_e": {"Ca": 1.24, "Ni": -1.32, "Pd": -2.41}, "charges_of_unlike_sites_e": {"Ca1": 1.26, "Ca2": 1.2, "Ca3": 1.27}, "mean_basin_volumes_Å3": {"Ca": 16.5, "Ni": 28.1, "Pd": 47.0}}, "ground_state": {"method": "r²SCAN", "program": "our DFT code", "energy_above_hull_meV_per_atom": 35, "magnetic_order": "none"}, "run_times": {"this_property": ["Our DFT code, r²SCAN single point with Bader charges (10 atoms, 360 k-points): 19 s on 16 vCPUs (AMD EPYC)."]}}